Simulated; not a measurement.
{"formula": "Ag2CdGeTe2Se2", "space_group": "Fmm2", "property": "lattice thermal conductivity", "of": {"temperature_K": 300}, "method": {"name": "the phonons' Boltzmann equation with three-phonon, four-phonon and isotope scattering but none by electrons, and wave-like tunnelling between branches, on forces from r²SCAN+rVV10", "program": "The DFT code, phono3py 4.13 and FourPhonon 1.3, with our own scripts for the force constants", "known_error": "In our tests near 300 K, some in PBEsol, crystals that were too anharmonic for this method or had imaginary modes came out at 0.3 to 4 times the measured value."}, "notes": ["Te and Se are ordered here on sites with like surroundings, over which a real sample may mix them at random. The conductivity is the ordered model's. Scattering by disorder is left out, so the disordered alloy's may be several times lower, above all where it mixes unlike masses.", "The supercells' electrons are smeared by 0.2 eV, which weakens any anomaly that comes from the Fermi surface.", "Wavevectors q are in the reciprocal axes of the conventional cell.", "The values leave out spin–orbit coupling.", "The remaining notes are on the crystal's structure and ground state.", "r²SCAN+rVV10 puts Cu's and Ag's filled d levels too high, so such a compound's gap is typically 0.6 to 1.1 eV too narrow, and can close."], "caution": "Some of these results are doubtful; see the notes after them.", "structure": {"cell": {"a": 8.509, "b": 8.783, "c": 12.304}, "sites": [["Ag", "8b", 0.25, 0.25, 0], ["Cd", "4a", 0, 0, 0.228], ["Ge", "4a", 0, 0, 0.7314], ["Te", "8c", 0, 0.2349, 0.8582], ["Se", "8d", 0.2265, 0, 0.6141]], "relaxed_in": "r²SCAN+rVV10", "starting_structure": "a calculated one from the Open Quantum Materials Database"}, "values": {"conductivity_W_per_m_K": null}, "ground_state": {"method": "r²SCAN+rVV10", "program": "dft", "energy_above_hull_meV_per_atom": 44, "magnetic_order": "none"}, "notes_on_the_results": {"notes": ["The conductivity isn't settled, since at 300 K the calculated widths of its phonons are on average 8.7% of their frequencies, and we trust this perturbation theory only up to 8%. The fitted force constants give no imaginary phonon.", "The solution itself came to 0.46 W/(m K), as a mean over directions. That and the figures below may be far off, and count as no values. In our tests, crystals that were too anharmonic mostly came out at 0.4 to 0.9 times their measured conductivities, but CuI at 4 times. The force constants were fitted to the forces in 178 randomly displaced supercells, without the long-range forces of Born charges, which need a gap.", "By direction, the solution came to 0.60 W/(m K) along a, 0.49 along b and 0.31 along c.", "In r²SCAN+rVV10 the crystal has no gap, or one of under 0.1 eV. Heat that electrons carry, which is most of a good metal's, is left out, and so is their scattering of phonons. In our test, InAs, InSb and black phosphorus, whose calculated gaps are under 0.1 eV, came within 13% of their measured conductivities. Cu, TiC and θ-TaN came within 15% of the lattice's part in published calculations that have that scattering, but W was 4 times as high. Al was about 2 to 3.5 times as high as published even without it. TiN, HfN, TaC and NbC, which were checked for their high values, were 4 to 9 times as high as published lattice parts.", "The heat capacity is 1.39 MJ/(m³ K). In displacements as large as classical thermal motion's, the cubic forces are 24% of the harmonic ones. The strongest bonds set that figure, which says little of a loosely held atom. Over all the modes, most of which carry little heat, the phonons' widths are on average 8.7% of their frequencies. Four-phonon collisions make 31% of the scattering of those that carry the heat.", "Half of the heat is carried by phonons below 34 cm⁻¹, and nine tenths below 89, in a spectrum that reaches 252 and whose widest gap runs from 177 to 221. Half is carried by free paths of over 3.7 nm, in modes that hold 2.1% of the heat capacity. Half is carried by phonons that are faster than 1.3 km/s, and half by those that live longer than 2.3 ps. These medians follow whichever modes still carry the heat, so more scattering can raise them.", "By frequency, in steps of 20 cm⁻¹ from zero, the shares of the heat are 32, 25, 13, 15, 10 and 3%, with 3% above 120. By branch, counted from the lowest at each wavevector, the first 6 carry 15, 22, 6, 7, 5 and 7%, and the other 18 together 38%.", "These are the 8 modes with the largest shares of the heat on this mesh of 1,260 wavevectors, each with its number of equivalent wavevectors, its frequency, speed and lifetime, and their joint share: branch 1 at q = (1/9, 0, 0), ×2, 5 cm⁻¹, 1.1 km/s, 170 ps, 2.6%; branch 2 at q = (1/9, 1/7, 0), ×4, 12 cm⁻¹, 1.6 km/s, 32 ps, 2.3%; branch 4 at q = (0, 1/7, 0), ×2, 20 cm⁻¹, 3.5 km/s, 9.0 ps, 1.9%; branch 2 at q = (1/9, 0, 0), ×2, 8 cm⁻¹, 1.8 km/s, 46 ps, 1.8%; branch 1 at q = (1/9, 1/7, 1/5), ×8, 10 cm⁻¹, 1.1 km/s, 21 ps, 1.3%; branch 1 at q = (1/9, 0, 1/5), ×4, 8 cm⁻¹, 1.2 km/s, 29 ps, 1.1%; branch 1 at q = (2/9, 1/7, 1/5), ×8, 14 cm⁻¹, 1.4 km/s, 13 ps, 1.1%; branch 4 at q = (1/9, 0, 1/5), ×4, 25 cm⁻¹, 3.2 km/s, 3.9 ps, 1.1%. The modes nearest Γ also stand for the longer waves that the mesh misses, so their shares, and those of the lowest frequencies, depend on the mesh. The four-phonon rates are sampled at random, so the lifetime and share of a mode that is scattered mostly that way can be far off.", "It would be 51% higher without four-phonon scattering, 1% higher with one isotope of each element, and 1% lower by relaxation times, which treat every collision as resisting the flow. Tunnelling between modes gives 27% of it, or 0.13 W/(m K), which is left out of the shares of the heat above. Our own correction for the longest sound waves, which phono3py's mesh samples poorly, gives 6% of the conductivity. In grains of 100 nm, whose walls scatter every phonon, it is 0.43 W/(m K), or 93% as much. Of the heat in those grains, tunnelling aside, half is carried below 38 cm⁻¹ and nine tenths below 92, and the lowest three branches carry 38%. With the bulk crystal's tunnelling, the conductivity within such a grain is 0.53 W/(m K) along a, 0.45 along b and 0.29 along c. Tunnelling isn't calculated again for the mean values without four-phonon scattering, with one isotope of each element and in grains, but is held at 0.13 W/(m K).", "By the fitted force constants, the lowest optical mode at Γ is 17 cm⁻¹, moving the atoms mostly along a, with 32% of its kinetic energy on Cd, 28% on Ag, 21% on Se and 13% on Te; and the lowest mode of the waves that double the cell, at the zone-boundary point q = (0, 0, 1), is 14 cm⁻¹, with 66% of its kinetic energy on Ag, 24% on Te and 10% on Se. Under 40 cm⁻¹ the fit can be off by tens of cm⁻¹, and can hide a weak instability.", "At 300 K its phonons are strongly damped. Heat then also shifts their frequencies, which is left out, and can change the value by a third or more.", "A separate calculation of its harmonic spectrum, by frozen waves, found no imaginary mode at its own wavevectors."]}, "run_times": {"this_property": ["Drawing of randomly displaced supercells: 1 s on 4 vCPUs (AMD EPYC).", "r²SCAN+rVV10 single point, 182 runs: from 19 s (24 atoms, 32 k-points) to 1.9 min (40 atoms, 60 k-points) on 16 vCPUs, summing to 1.9 h.", "phono3py and FourPhonon, phonon Boltzmann transport with three-phonon scattering and randomly sampled four-phonon processes, after a fit of force constants to given forces (8 atoms, 1,260 three-phonon q-points): 3.2 min on 16 vCPUs (AMD EPYC).", "Together these used 31 vCPU-hours."]}}